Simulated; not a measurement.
{"formula": "Ir2Al8Si", "space_group": "C2/m", "property": "plasma frequency and Fermi velocity", "method": {"name": "r²SCAN", "program": "The DFT code and BoltzTraP2 26.3.1", "known_error": "In our tests on 28 metals, its plasma frequencies missed the measured ones by 13% in the median and were mostly too high, most of all in the magnets Fe and FeSn, at 1.7 and 2.6 times the measured."}, "notes": ["BoltzTraP2 interpolated the bands from 1078 irreducible k-points. The sums over the Fermi surface are at 300 K, without spin–orbit coupling. The plasma frequency is Drude's, unscreened. All electrons are taken to have one mean free path λ, which isn't calculated. Correlations that make electrons heavier are left out."], "values": {"plasma_frequency_eV": 4.22, "rms_fermi_velocity_1e5_m_per_s": 7.09, "resistivity_times_mean_free_path_1e-16_ohm_m2": 20.7, "lowest_plasma_frequency_eV": 3.83, "highest_plasma_frequency_eV": 4.76, "resistivity_times_mean_free_path_along_best_axis_1e-16_ohm_m2": 17.7, "resistivity_times_mean_free_path_along_worst_axis_1e-16_ohm_m2": 22.7}, "structure": {"cell": {"a": 6.921, "b": 14.112, "c": 4.681, "beta": 132.64}, "sites": [["Ir", "4g", 0, 0.3426, 0], ["Al", "4h", 0, 0.1006, 0.5], ["Al", "4i", 0.4398, 0, 0.1896], ["Al", "8j", 0.2476, 0.3159, 0.7442], ["Si", "2a", 0, 0, 0]], "relaxed_in": "r²SCAN", "starting_structure": "a calculated one from the Alexandria database"}, "ground_state": {"method": "r²SCAN", "program": "dft", "energy_above_hull_meV_per_atom": 54, "magnetic_order": "none"}, "notes_on_the_results": {"notes": ["The plasma frequency is 4.76 eV normal to the bc plane, 4.04 along c and 3.83 along b, with a root mean square of 4.22. On their own k-mesh, these sums have 0.21 states per eV and atom at the Fermi level.", "The resistivity times λ is 17.7 × 10⁻¹⁶ Ω m² at 2° from the normal to the bc plane, 22.5 along b and 22.7 at 2° from c, with a harmonic mean of 20.7."]}, "run_times": {"this_property": ["r²SCAN single point with band energies, 5 runs (11 atoms, 288 k-points): from 8 s (bands at 154 k-points) to 15 s (bands at 1,078 k-points) on 16 vCPUs (AMD EPYC), summing to 61 s.", "BoltzTraP2, band interpolation and Boltzmann transport, 3 runs (11 atoms, 4 bands): from 6 s (154 irreducible k-points) to 9 s (1,078 irreducible k-points) on 4 vCPUs (AMD EPYC), summing to 22 s.", "Together these used 18 vCPU-minutes."]}}